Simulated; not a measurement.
{"formula": "Ti5Ge4", "space_group": "Pnma", "property": "lattice thermal conductivity", "of": {"temperature_K": 600}, "method": {"name": "the phonons' Boltzmann equation with three-phonon, four-phonon and isotope scattering but none by electrons, and wave-like tunnelling between branches, on forces from r²SCAN", "program": "The DFT code, phono3py 4.13 and FourPhonon 1.3, with our own scripts for the force constants", "known_error": "In our test on six metals, against the lattice's part in published calculations that have the electrons' scattering, three came within 15% and three were about 2 to 4 times too high, and four carbides and nitrides that we checked for their high values were 4 to 9 times too high."}, "notes": ["The conductivity is a mean over directions, for the perfect lattice as it is at 0 K, whether or not that survives to this temperature.", "The force constants were fitted to the forces in 40 randomly displaced supercells, without the long-range forces of Born charges, which need a gap.", "In r²SCAN the crystal has no gap, or one of under 0.1 eV. Heat that electrons carry, which is most of a good metal's, is left out, and so is their scattering of phonons. In our test, InAs, InSb and black phosphorus, whose calculated gaps are under 0.1 eV, came within 13% of their measured conductivities. Cu, TiC and θ-TaN came within 15% of the lattice's part in published calculations that have that scattering, but W was 4 times as high. Al was about 2 to 3.5 times as high as published even without it. TiN, HfN, TaC and NbC, which were checked for their high values, were 4 to 9 times as high as published lattice parts.", "The strongest bonds set the cubic forces' share, which says little of a loosely held atom.", "The carriers' medians are weighted by the heat that each mode carries, and that of the free path needn't be the product of the other two. These medians follow whichever modes still carry the heat, so more scattering can raise them.", "Branches are counted from the lowest at each wavevector.", "The phonons' mesh has 147 wavevectors, and a listed mode's share of the heat is that of all its equivalent wavevectors together. The modes nearest Γ also stand for the longer waves that the mesh misses, so their shares, and those of the lowest frequencies, depend on the mesh.", "Tunnelling between branches is in the conductivity, and is left out of the shares of the heat and of the medians.", "The grains' walls are taken to scatter every phonon. The values by axis within one grain have the bulk crystal's tunnelling.", "An element's sites are numbered in the order in which the structure lists them.", "The heat capacity and the diffusivity too are the vibrations' alone.", "The supercells' electrons are smeared by 0.2 eV, which weakens any anomaly that comes from the Fermi surface.", "Wavevectors q are in the reciprocal axes of the conventional cell."], "structure": {"cell": {"a": 6.651, "b": 12.793, "c": 6.757}, "sites": [["Ti", "4c", 0.1746, 0.25, 0.0033], ["Ti", "8d", 0.0142, 0.094, 0.6783], ["Ti", "8d", 0.1484, 0.6256, 0.8338], ["Ge", "4c", 0.0476, 0.25, 0.3887], ["Ge", "4c", 0.3182, 0.25, 0.6511], ["Ge", "8d", 0.1936, 0.0396, 0.037]], "relaxed_in": "r²SCAN", "starting_structure": "a calculated one from the Materials Project"}, "values": {"conductivity_W_per_m_K": 2.8, "conductivity_by_axis_W_per_m_K": {"a": 2.9, "b": 2.5, "c": 2.8}, "isotopically_pure_conductivity_W_per_m_K": 2.8, "conductivity_in_100_nm_grains_W_per_m_K": 2.3, "conductivity_by_axis_within_one_100_nm_grain_W_per_m_K": {"a": 2.5, "b": 2.0, "c": 2.3}, "frequency_below_which_heat_is_carried_in_100_nm_grains_cm-1": {"50%": 78, "90%": 171}, "percent_of_heat_by_the_lowest_three_branches_in_100_nm_grains": 50, "lattice_thermal_diffusivity_mm2_per_s": 1.1, "isochoric_heat_capacity_MJ_per_m3_K": 2.53, "heat_carriers": {"median_free_path_nm": 18, "median_speed_km_per_s": 3.3, "median_lifetime_ps": 5.0, "percent_of_heat_capacity_that_carries_half_the_heat": 0.7}, "frequency_below_which_heat_is_carried_cm-1": {"50%": 69, "90%": 160}, "percent_of_heat_by_frequency_cm-1": {"0 to 60": 38, "60 to 80": 23, "80 to 100": 14, "100 to 120": 7, "120 to 140": 4, "140 to 160": 4, "160 to 180": 3, "180 to 200": 2, "over 200": 5}, "percent_of_heat_by_branch": {"1": 18, "2": 21, "3": 15, "4": 13, "5": 9, "6": 1, "7 to 108": 24}, "modes_that_carry_the_most_heat": [{"branch": 4, "at": "q = (0, 1/3, 0)", "equivalent_wavevectors": 2, "frequency_cm-1": 56, "speed_km_per_s": 6.1, "lifetime_ps": 12, "percent_of_heat": 4.2}, {"branch": 3, "at": "q = (0, 0, 1/7)", "equivalent_wavevectors": 2, "frequency_cm-1": 45, "speed_km_per_s": 6.2, "lifetime_ps": 14, "percent_of_heat": 3.7}, {"branch": 5, "at": "q = (0, 1/3, 1/7)", "equivalent_wavevectors": 4, "frequency_cm-1": 72, "speed_km_per_s": 6.0, "lifetime_ps": 6.8, "percent_of_heat": 3.5}, {"branch": 3, "at": "q = (1/7, 0, 0)", "equivalent_wavevectors": 2, "frequency_cm-1": 45, "speed_km_per_s": 6.2, "lifetime_ps": 12, "percent_of_heat": 3.3}, {"branch": 3, "at": "q = (1/7, 0, 1/7)", "equivalent_wavevectors": 4, "frequency_cm-1": 62, "speed_km_per_s": 5.8, "lifetime_ps": 7.3, "percent_of_heat": 3.0}, {"branch": 5, "at": "q = (1/7, 1/3, 1/7)", "equivalent_wavevectors": 8, "frequency_cm-1": 81, "speed_km_per_s": 5.4, "lifetime_ps": 4.1, "percent_of_heat": 2.9}, {"branch": 4, "at": "q = (1/7, 1/3, 0)", "equivalent_wavevectors": 4, "frequency_cm-1": 68, "speed_km_per_s": 5.7, "lifetime_ps": 5.2, "percent_of_heat": 2.4}, {"branch": 1, "at": "q = (1/7, 1/3, 0)", "equivalent_wavevectors": 4, "frequency_cm-1": 42, "speed_km_per_s": 3.7, "lifetime_ps": 12, "percent_of_heat": 2.2}], "heat_capacity_weighted_anharmonic_linewidth_percent_of_frequency": 1.3, "cubic_forces_at_classical_thermal_displacements_percent_of_harmonic": 20, "four_phonon_percent_of_heat_carrying_phonons_scattering": 7, "tunnelling_percent_of_conductivity": 15}, "ground_state": {"method": "r²SCAN", "program": "dft", "energy_above_hull_meV_per_atom": 0, "magnetic_order": "none"}, "notes_on_the_results": {"notes": ["The conductivity would be 7% higher without four-phonon scattering, and unchanged in the relaxation-time approximation.", "Our own correction for the longest sound waves, which phono3py's mesh samples poorly, gives 14% of the conductivity.", "Tunnelling isn't calculated again for the mean values without four-phonon scattering, with one isotope of each element and in grains, but is held at 0.42 W/(m K).", "By the fitted force constants, the lowest optical mode at Γ is 73 cm⁻¹, moving the atoms mostly along a, with 57% of its kinetic energy on Ge (20% on Ge1 and 19% on Ge3) and 43% on Ti (20% on Ti3 and 12% on Ti1); and the lowest mode of the waves that double the cell, at q = (0, 1/2, 0), is 42 cm⁻¹, moving the atoms mostly along a, with 56% of its kinetic energy on Ge (27% on Ge3 and 15% on Ge1) and 44% on Ti (18% on Ti3 and 17% on Ti2).", "A separate calculation of its harmonic spectrum, by frozen waves, found no imaginary mode at its own wavevectors."]}, "run_times": {"this_property": ["Drawing of randomly displaced supercells: 4 s on 4 vCPUs (AMD EPYC).", "r²SCAN single point, 44 runs: from 92 s (108 atoms, 12 k-points) to 8.0 min (180 atoms, 15 k-points) on 16 vCPUs, summing to 2.5 h.", "phono3py and FourPhonon, phonon Boltzmann transport with three-phonon scattering and randomly sampled four-phonon processes, after a fit of force constants to given forces (36 atoms, 147 three-phonon q-points): 7.8 min on 16 vCPUs (Intel Xeon).", "Together these used 42 vCPU-hours."]}}